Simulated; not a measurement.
{"formula": "MgGaAlO4", "space_group": "P4_122", "property": "phonon spectrum", "method": {"name": "harmonic phonons by finite displacements in r²SCAN", "program": "The DFT code for the forces and phonopy 4.13 for the interpolation, with our own scripts for the force constants and sums", "known_error": "In our tests of r²SCAN on insulators without moments, the highest optical frequency at Γ, without any longitudinal shift, was typically 1.3% from the measured one (91 crystals) and the entropy at 298 K 1.2% (62), with nine in ten within about 6 and 4%, but one soft polar mode was 30% too low."}, "notes": ["The force constants are from frozen waves at 6 distinct wavevectors, on a superlattice that is at least 11 Å across.", "The LO–TO splitting is from Born charges and ε∞ found by perturbation theory with r²SCAN.", "The optical frequencies at Γ are without the shift of the longitudinal modes.", "The sums over the modes are given whether or not the crystal survives to each temperature, and leave out anharmonicity and thermal expansion.", "An instability between the calculated wavevectors could be missed, as could a weak one to a uniform strain.", "The Debye temperature is that of a Debye spectrum with the same mean frequency, and can lie far from the usual one, which rests on the sound waves.", "The dispersion's lines are in the reciprocal axes of the conventional cell, and run from Γ up to the wave that doubles the primitive cell. A point with * is interpolated, which is least sure for the lowest branches, and can make a real mode imaginary. At ζ = 0 the longitudinal modes have their shift for that direction.", "The remaining notes are on the crystal's structure and ground state.", "The gap in r²SCAN is typically 20 to 30% too narrow, by our tests."], "values": {"has_imaginary_modes": false, "highest_frequency_cm-1": 808, "optical_frequencies_at_gamma_cm-1": [169, 171, 191, 194, 211, 216, 216, 218, 218, 221, 224, 238, 238, 242, 245, 248, 248, 317, 317, 333, 334, 335, 335, 351, 366, 366, 371, 375, 378, 383, 392, 395, 395, 399, 438, 446, 446, 449, 449, 455, 464, 464, 469, 483, 483, 486, 493, 496, 505, 505, 516, 516, 521, 524, 535, 535, 544, 544, 561, 577, 583, 585, 585, 593, 597, 604, 621, 624, 629, 630, 633, 633, 644, 644, 664, 718, 718, 747, 762, 762, 762], "highest_longitudinal_frequency_at_gamma_cm-1": 808, "frequencies_at_zone_boundary_cm-1": {"Z": [111, 111, 111, 111, 160, 160, 201, 201, 204, 204, 204, 204, 238, 238, 240, 240, 265, 265, 267, 267, 282, 282, 283, 283, 353, 353, 365, 365, 385, 385, 388, 388, 399, 399, 410, 410, 419, 419, 449, 449, 453, 453, 463, 463, 469, 469, 479, 479, 483, 483, 500, 500, 504, 504, 521, 521, 548, 548, 556, 556, 566, 566, 568, 568, 577, 577, 588, 588, 606, 606, 624, 624, 638, 638, 643, 643, 698, 698, 744, 744, 761, 761, 782, 782], "X": [121, 122, 145, 159, 176, 186, 193, 196, 201, 203, 215, 221, 225, 227, 256, 259, 264, 266, 266, 272, 278, 285, 332, 341, 350, 353, 378, 380, 382, 388, 388, 395, 402, 409, 411, 414, 415, 430, 434, 436, 444, 445, 446, 447, 466, 467, 470, 477, 479, 485, 486, 498, 500, 510, 527, 527, 534, 536, 549, 557, 558, 561, 568, 573, 579, 588, 595, 595, 597, 603, 608, 627, 633, 638, 652, 654, 699, 707, 743, 750, 759, 768, 777, 781], "R": [141, 141, 145, 145, 155, 155, 157, 157, 207, 207, 224, 224, 235, 235, 240, 240, 247, 247, 325, 325, 329, 329, 339, 339, 346, 346, 354, 354, 373, 373, 389, 389, 392, 392, 414, 414, 430, 430, 436, 436, 446, 446, 451, 451, 466, 466, 473, 473, 474, 474, 490, 490, 498, 498, 538, 538, 542, 542, 551, 551, 556, 556, 564, 564, 575, 575, 588, 588, 603, 603, 622, 622, 635, 635, 650, 650, 709, 709, 739, 739, 771, 771, 786, 786], "M": [162, 169, 169, 174, 190, 190, 190, 195, 214, 218, 219, 219, 223, 223, 226, 229, 308, 310, 316, 316, 323, 323, 323, 333, 347, 347, 350, 359, 359, 367, 367, 368, 398, 401, 402, 402, 417, 433, 433, 437, 451, 451, 463, 473, 473, 477, 478, 478, 482, 482, 493, 493, 498, 500, 513, 513, 539, 539, 554, 554, 566, 579, 586, 586, 591, 595, 598, 607, 607, 608, 608, 621, 621, 627, 632, 652, 718, 722, 722, 724, 754, 762, 762, 771], "A": [178, 178, 179, 179, 183, 183, 183, 183, 210, 210, 212, 212, 249, 249, 252, 252, 260, 260, 284, 284, 336, 336, 338, 338, 352, 352, 354, 354, 389, 389, 390, 390, 396, 396, 414, 414, 418, 418, 431, 431, 440, 440, 455, 455, 459, 459, 478, 478, 495, 495, 495, 495, 505, 505, 509, 509, 537, 537, 550, 550, 561, 561, 583, 583, 591, 591, 597, 597, 611, 611, 618, 618, 625, 625, 647, 647, 719, 719, 738, 738, 755, 755, 768, 768]}, "dispersion_cm-1": {"(ζ, 0, 0)": {"ζ = 0": [0, 0, 0, 169, 171, 191, 194, 211, 216, 216, 218, 218, 221, 224, 238, 238, 242, 245, 248, 258, 317, 318, 333, 334, 335, 335, 351, 366, 366, 371, 375, 378, 383, 392, 395, 395, 399, 438, 446, 447, 449, 449, 455, 464, 469, 476, 483, 486, 493, 496, 500, 505, 516, 516, 521, 524, 534, 535, 543, 544, 557, 561, 577, 583, 585, 593, 597, 604, 616, 621, 624, 629, 630, 633, 643, 644, 664, 718, 718, 747, 761, 762, 762, 808], "ζ = 1/4*": [61, 81, 128, 172, 172, 181, 192, 201, 203, 204, 212, 223, 224, 234, 248, 250, 250, 252, 262, 285, 289, 301, 304, 323, 362, 366, 367, 371, 371, 374, 383, 389, 391, 400, 402, 405, 406, 429, 433, 440, 445, 455, 458, 465, 467, 470, 478, 480, 487, 491, 496, 498, 500, 512, 517, 532, 535, 537, 548, 552, 558, 559, 575, 575, 586, 591, 593, 598, 600, 608, 616, 625, 629, 641, 646, 661, 676, 714, 739, 745, 757, 764, 765, 800], "ζ = 1/2": [121, 122, 145, 159, 176, 186, 193, 196, 201, 203, 215, 221, 225, 227, 256, 259, 264, 266, 266, 272, 278, 285, 332, 341, 350, 353, 378, 380, 382, 388, 388, 395, 402, 409, 411, 414, 415, 430, 434, 436, 444, 445, 446, 447, 466, 467, 470, 477, 479, 485, 486, 498, 500, 510, 527, 527, 534, 536, 549, 557, 558, 561, 568, 573, 579, 588, 595, 595, 597, 603, 608, 627, 633, 638, 652, 654, 699, 707, 743, 750, 759, 768, 777, 781]}, "(ζ, ζ, 0)": {"ζ = 0": [0, 0, 0, 169, 171, 191, 194, 211, 216, 216, 218, 218, 221, 224, 238, 238, 242, 245, 248, 258, 317, 318, 333, 334, 335, 335, 351, 366, 366, 371, 375, 378, 383, 392, 395, 395, 399, 438, 446, 447, 449, 449, 455, 464, 469, 476, 483, 486, 493, 496, 500, 505, 516, 516, 521, 524, 534, 535, 543, 544, 557, 561, 577, 583, 585, 593, 597, 604, 616, 621, 624, 629, 630, 633, 643, 644, 664, 718, 718, 747, 761, 762, 762, 808], "ζ = 1/4*": [109, 111, 163, 180, 181, 181, 182, 195, 203, 206, 211, 211, 236, 239, 253, 253, 258, 271, 273, 274, 277, 279, 338, 341, 348, 353, 357, 373, 380, 382, 386, 394, 397, 397, 406, 408, 422, 422, 432, 440, 441, 453, 458, 465, 469, 471, 473, 476, 486, 489, 496, 497, 502, 508, 509, 531, 537, 538, 549, 555, 560, 562, 574, 575, 585, 588, 595, 597, 599, 607, 618, 621, 634, 637, 649, 656, 688, 726, 727, 745, 760, 762, 763, 786], "ζ = 1/2": [162, 169, 169, 174, 190, 190, 190, 195, 214, 218, 219, 219, 223, 223, 226, 229, 308, 310, 316, 316, 323, 323, 323, 333, 347, 347, 350, 359, 359, 367, 367, 368, 398, 401, 402, 402, 417, 433, 433, 437, 451, 451, 463, 473, 473, 477, 478, 478, 482, 482, 493, 493, 498, 500, 513, 513, 539, 539, 554, 554, 566, 579, 586, 586, 591, 595, 598, 607, 607, 608, 608, 621, 621, 627, 632, 652, 718, 722, 722, 724, 754, 762, 762, 771]}, "(0, 0, ζ)": {"ζ = 0": [0, 0, 0, 169, 171, 191, 194, 211, 216, 216, 218, 218, 221, 224, 238, 238, 242, 248, 248, 255, 317, 317, 334, 334, 335, 335, 351, 366, 366, 371, 375, 381, 383, 392, 395, 395, 399, 438, 447, 449, 449, 452, 455, 464, 464, 483, 483, 483, 486, 496, 505, 505, 516, 516, 521, 521, 535, 535, 544, 544, 556, 561, 577, 583, 585, 585, 597, 604, 618, 621, 624, 630, 633, 633, 644, 644, 664, 718, 718, 747, 762, 762, 762, 802], "ζ = 1/4*": [58, 58, 83, 151, 152, 194, 196, 206, 207, 211, 212, 213, 229, 232, 240, 240, 249, 253, 254, 260, 294, 296, 310, 313, 338, 359, 361, 364, 369, 379, 384, 388, 390, 392, 401, 403, 421, 435, 436, 437, 452, 453, 463, 465, 474, 475, 480, 484, 488, 494, 495, 498, 503, 516, 518, 524, 536, 542, 557, 557, 557, 558, 575, 575, 580, 587, 589, 593, 616, 620, 621, 628, 631, 631, 640, 648, 679, 707, 743, 746, 751, 763, 771, 796], "ζ = 1/2": [111, 111, 111, 111, 160, 160, 201, 201, 204, 204, 204, 204, 238, 238, 240, 240, 265, 265, 267, 267, 282, 282, 283, 283, 353, 353, 365, 365, 385, 385, 388, 388, 399, 399, 410, 410, 419, 419, 449, 449, 453, 453, 463, 463, 469, 469, 479, 479, 483, 483, 500, 500, 504, 504, 521, 521, 548, 548, 556, 556, 566, 566, 568, 568, 577, 577, 588, 588, 606, 606, 624, 624, 638, 638, 643, 643, 698, 698, 744, 744, 761, 761, 782, 782]}}, "density_of_states": {"bin_width_cm-1": 50, "percent_of_modes": [0, 1, 2, 7, 9, 6, 5, 10, 10, 12, 7, 11, 9, 1, 4, 5, 0]}, "mean_frequency_cm-1": 443, "mean_frequency_by_element_cm-1": {"Mg": 378, "Ga": 253, "Al": 429, "O": 510}, "debye_temperature_of_the_mean_frequency_K": 850, "widest_gap_cm-1": 0, "zero_point_energy_meV_per_atom": 82.4, "vibrational_free_energy_meV_per_atom": {"50 K": 82, "100 K": 82, "200 K": 78, "298 K": 67, "600 K": 3, "1000 K": -136}, "vibrational_entropy_J_per_K_mol_atoms": {"50 K": 0.2, "100 K": 1.7, "200 K": 7.1, "298 K": 13.0, "600 K": 27.1, "1000 K": 39.0}, "isochoric_heat_capacity_J_per_K_mol_atoms": {"50 K": 0.8, "100 K": 4.1, "200 K": 12.0, "298 K": 17.1, "600 K": 22.5, "1000 K": 24.0}, "isochoric_specific_heat_at_298_K_J_per_g_K": 0.647, "mean_on_site_force_constant_N_per_m": {"Mg": 228, "Ga": 341, "Al": 328, "O": 267}, "rms_displacement_along_one_axis_at_298_K_Å": {"Mg": 0.063, "Ga": 0.055, "Al": 0.057, "O": 0.062}, "rms_displacement_along_one_axis_at_0_K_Å": {"Mg": 0.046, "Ga": 0.034, "Al": 0.042, "O": 0.049}, "rms_displacement_by_axis_at_298_K_Å": {"Mg": {"c": 0.064, "perpendicular to c": 0.063}, "Ga": {"c": 0.056, "perpendicular to c": 0.055}, "Al": {"c": 0.056, "perpendicular to c": 0.057}, "O": {"c": 0.063, "perpendicular to c": 0.062}}}, "structure": {"cell": {"a": 5.769, "c": 8.107}, "sites": [["Mg", "4a", 0, 0.2483, 0], ["Ga", "4c", 0.254, 0.254, 0.375], ["Al", "4b", 0.5, 0.2478, 0], ["O", "8d", 0.0183, 0.2653, 0.7474], ["O", "8d", 0.2648, 0.4854, 0.985]], "relaxed_in": "r²SCAN", "starting_structure": "a calculated one from the Open Quantum Materials Database"}, "ground_state": {"method": "r²SCAN", "program": "dft", "energy_above_hull_meV_per_atom": 0, "magnetic_order": "none"}, "notes_on_the_results": {"notes": ["The zone's boundary is listed only where a wave doubles the cell. The softest mode there has 45% of its kinetic energy on Ga, 29% on O, 14% on Al and 12% on Mg, and moves the atoms mostly perpendicular to c. Ga moves furthest.", "The spectrum has no gap wider than 6 cm⁻¹."]}, "run_times": {"this_property": ["r²SCAN single point, 25 runs (28 atoms, 32 k-points): 15 to 30 s each on 4 vCPUs (AMD EPYC), summing to 10 min.", "r²SCAN single point, 76 runs (56 atoms, 16 k-points): 10 to 19 s each on 16 vCPUs (AMD EPYC), summing to 18 min.", "r²SCAN DFPT permittivity and Born charges with their ground state (28 atoms, 36 k-points, further k-points of its own for the field's response): 19 s on 16 vCPUs (AMD EPYC).", "phonopy, phonon spectrum and thermal properties from given force constants (28 atoms): 6 s on 4 vCPUs (AMD EPYC).", "phonopy, phonon density of states from given force constants (28 atoms): 3 s on 4 vCPUs (AMD EPYC).", "phonopy, phonon dispersion from given force constants (28 atoms): 2 s on 4 vCPUs (AMD EPYC).", "Together these used 5.7 vCPU-hours."]}}